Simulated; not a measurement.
{"property": "adsorption energy", "adsorbate": "SF6", "adsorbate_name": "sulfur hexafluoride", "adsorbate_formula": "F6S", "surface": "dried amorphous SiO₂, with strained, exposed Si and 1.4 free OH per nm²", "series": ["Adsorption of fluorinating gases on dried amorphous SiO₂, with strained, exposed Si and 1.4 free OH per nm², changing the gas", "Adsorption of SF6 on amorphous SiO₂, changing how the surface is ended"], "definition": "The energy of the slab with one adsorbate, less those of the relaxed clean slab and the free adsorbate, so that a negative one means binding. It has no zero-point, thermal or spin–orbit term.", "method": "Plane-wave PAW DFT, with a dipole correction and Gaussian smearing of 0.01 eV, extrapolated to none. r²SCAN+rVV10 relaxed the slabs at a cutoff of 570 eV with the Γ point. rev-vdW-DF2, RPBE-D3, HSE06-D3 and ωB97M-V are self-consistent single points on those structures, at 510 eV (570 for ωB97M-V). D3 is the dftd3 library's, with zero damping for RPBE and Becke–Johnson damping for HSE06. The free adsorbate is in a box, at Γ. The DFT code's cutoffs are the middle of a smooth edge, and its single points have its search for lower electronic states. The slab's runs have no spin, and that with the adsorbate was tested for a magnetic state.", "slab": "The slab was cut from a glass that the learned potential PET-MAD-S 1.6 quenched from the melt, and that r²SCAN+rVV10 relaxed to zero stress. Its lower part is held, and the cut bonds there are capped with H or OH. That potential chose which silanols to condense, and annealed the top, and r²SCAN+rVV10 then chose among several forms. Its cell has 58 O, 29 Si and 8 H, and one adsorbate on one side, which is 0.69 per nm².", "search": "The learned potential PET-MAD with D3 and another learned potential proposed poses from 240 starts and 48 further moves. DFT took a few steps in 10 trials, and went on to relax 4. The search was for the whole molecule, and didn't look for its reactions, whose products may lie much lower. Starts were put in contact, so a barrier may lie between the gas and a structure here.", "known_errors": "Against 14 measured energies of small molecules on hydroxylated silica, r²SCAN+rVV10 failed our check. It missed them by 0.51 eV on average (95% of their mean), mostly binding too strongly, and changes between like cases by 0.30 eV (326%). The other methods' errors in the energies were 83% in rev-vdW-DF2, 78% in RPBE-D3, 101% in HSE06-D3 and 93% in ωB97M-V. All but one of those cases set a powder against the best site of a small patch of glass, which has deep hollows and strained Si. They leave out additions across a Si–O bond, by a rule made after the first results. On quartz, the one crystal, r²SCAN+rVV10's error was 5%. None of those adsorbates had F. In 76 adsorptions of molecules on silicon and, less often, its oxide and nitride, mostly weak ones, the mean differences from our values corrected to CCSD(T) were 8% (0.05 eV) for r²SCAN+rVV10, 10% for rev-vdW-DF2, 12% for ωB97M-V, 15% for RPBE-D3 and 17% for HSE06-D3. In 70 random cases, two searches that were at least as thorough as this one differed by over 0.05 eV in five (by up to 1.2 eV, or about 50%), and in a sixth only one of them found a minimum with the molecule whole. So a lower structure is missed in a few per cent or more. In 25 cases, 1.3 to 2 times the area moved the energy by 0.02 eV on average (1%), and 0.19 at most. In 27 cases on nine crystalline faces, a slab half as thick again moved it by 0.01 eV on average (1%) and 0.08 at most, but on rutile TiO₂(110) the thickness moved it by up to 0.3 eV (12%). ", "notes": ["This is one patch of 1.5 nm² of one glass, whose sites differ from each other and from other patches'. It has strained small rings, and hollows about 5 Å deep. Its two silanols are a vicinal pair, with no hydrogen bond. One top Si is strongly flattened, and may be unusually reactive.", "The energies here count from a higher, metastable form."], "adsorption_energy_eV": {"r²SCAN+rVV10": -0.37, "rev-vdW-DF2": -0.26, "RPBE-D3": -0.27, "HSE06-D3": -0.32, "ωB97M-V": -0.35}, "agreement": "The 5 functionals agree on the sign. They span 0.11 eV, or 30% of r²SCAN+rVV10's value.", "in_r²SCAN+rVV10": {"geometry": {"about": "A bond here is a distance within 0.4 Å of the sum of two covalent radii, or 0.3 Å with H.", "binding": "No atom of it is within bonding distance of the surface, and it has no ordinary hydrogen bond.", "pair_that_comes_nearest_to_a_bond_ang": {"adsorbate F to surface Si": 3.24}, "height_of_its_lowest_F_over_the_outermost_O_ang": -0.8, "its_most_changed_bonds_free_and_adsorbed_ang": {"S–F": [[1.574, 1.582], [1.574, 1.569], [1.574, 1.569], [1.574, 1.577]]}, "largest_move_in_the_slab_but_for_H_ang": {"O": 0.01}, "shortest_distance_to_its_periodic_images_ang": 8.94}, "parts_of_the_energy_eV": {"straining_the_slab": 0.0, "straining_the_adsorbate": 0.0, "joining_the_two_in_those_shapes": -0.37}, "rVV10's_term_within_the_whole_eV": -0.26, "bader_charges_e": {"net_on_the_adsorbate's_atoms": -0.02}, "dipole_of_the_free_adsorbate_debye": 0.0, "shift_of_the_vacuum_level_on_adsorption_eV": -0.06, "structure": {"about": "In Å, from the slab's nearest atom, with z along the outward normal.", "cell_ang": [[12.048, 0.0, 0.0], [-0.184, 12.041, 0.0], [0.0, 0.0, 31.0]], "adsorbate": ["S 1.42 -3.13 0.32", "F 1.21 -2.43 -1.08", "F -0.15 -3.12 0.54", "F 1.52 -1.72 1.01", "F 1.31 -4.54 -0.37", "F 2.97 -3.14 0.09", "F 1.61 -3.83 1.71"], "nearest_atoms_of_the_slab": ["H 0.00 0.00 0.00", "O 2.43 -2.48 -3.79", "O 2.99 -6.90 -1.14", "O 0.43 0.85 -0.13", "O -1.29 -5.13 -1.88", "O -2.91 -2.66 -0.78", "O 3.34 -4.81 -2.76", "O -1.50 -2.82 -2.67", "O 0.74 -6.89 -2.45", "O 0.82 -4.53 -3.52", "Si -0.20 -5.69 -3.01", "Si -2.39 -3.89 -1.79", "O 5.36 -5.28 -1.15", "Si 2.36 -4.12 -3.85", "O 0.10 -1.26 -4.13", "Si 1.71 -1.09 -4.25", "Si 4.12 -6.02 -1.99", "Si 1.71 -7.87 -1.59", "O 2.12 0.21 -3.33", "O 6.57 -2.83 -1.03"]}}, "orbital_levels_from_the_vacuum_eV": {"about": "A thin slab's edges differ from a thick crystal's, and may be those of either face. An empty level within 1.2 eV of the vacuum is left out.", "r²SCAN+rVV10": {"clean_slab_over_the_whole_zone": {"highest_filled": -8.0, "lowest_empty": -2.19}, "free_adsorbate": {"highest_filled": -10.69, "lowest_empty": -2.46}, "with_the_adsorbate_on_the_mesh": {"highest_filled": -7.94, "lowest_empty": -2.87, "shares_of_those_on_the_adsorbate": [0.0, 0.92]}}, "HSE06": {"clean_slab_over_the_whole_zone": {"highest_filled": -8.93, "lowest_empty": -2.01}, "free_adsorbate": {"highest_filled": -12.01, "lowest_empty": -2.0}, "with_the_adsorbate_on_the_mesh": {"highest_filled": -8.87, "lowest_empty": -2.38, "shares_of_those_on_the_adsorbate": [0.0, 0.8]}}}, "runs_below": "They are those on the slab with its adsorbate, and any that ran out of memory. The references' had like inputs, and are left out with their warnings. The first steps were stopped after six on purpose, which the DFT code can call a failure.", "run_times": ["relaxations with a learned potential, and not DFT (102 atoms): 35 s on one shared H100.", "search for poses with the learned potential PET-MAD-S 1.6.0 and D3 (102 atoms): 1,210 s on 16 vCPUs (Intel Xeon).", "r²SCAN+rVV10 first steps from several poses in the DFT code, 3 runs (102 atoms): 118 to 470 s each on 8 vCPUs (AMD EPYC, Intel Xeon).", "r²SCAN+rVV10 relaxation, 4 runs (102 atoms): 26 to 340 s each on 8 vCPUs (AMD EPYC, Intel Xeon).", "r²SCAN+rVV10 single point, 2 runs (102 atoms): 132 to 502 s each on 8 vCPUs (Intel Xeon).", "rev-vdW-DF2 and RPBE single points (102 atoms): 42 s on 8 vCPUs (AMD EPYC).", "HSE06 single point (102 atoms): 302 s on 8 vCPUs (Intel Xeon).", "run in the DFT code that needed more memory: 859 s on 8 vCPUs (Intel Xeon).", "ωB97M-V single point (102 atoms): 987 s on 16 vCPUs (Intel Xeon)."]}